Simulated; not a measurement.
{"material": "amorphous SiO₂/largely crystalline HfO₂ with an oxide layer of 75% Dy and 25% Ti", "family": "dipole layers between amorphous silica and largely crystalline hafnia", "design": {"dopant": "Dy", "codopant": "Ti", "share": 25}, "added_cations_1e14_per_cm2": {"Dy": 5.44, "Ti": 1.81}, "method": "Learned potentials made this structure. NEP89 quenched the two films, and PET-MAD relaxed them, and then, with every mass set to 25 u, melted the middle of the stack at 5000 K, held it at 3200 K for 4.5 ps, cooled it to 1400 K in 9 ps and then to 100 K, and relaxed it. r²SCAN in our DFT code at 500 eV (PAW, Γ point, dipole correction) then relaxed it for up to 12 steps, towards 0.12 eV/Å. Atoms tagged 0 stayed where the potentials put them, and those tagged 2 moved as one body. The undoped stacks' and crystalline oxides' values were calculated beforehand in our DFT code, with the same PAW files. A threshold shift is the vacuum step of a blank, which is the same stack with a layer of HfO₂, less this stack's. The learned potential is poor for open 4f shells, so it melted Y in place of Dy, and only the DFT relaxation tells the two apart. There Dy is trivalent, with its 4f electrons held in the core, so their levels are left out of the gap.", "check_against_measurements": "This method missed its check: for six elements, differences between mean shifts were 0.32 V off, where 0.25 was allowed and predicting no change gives 0.44. That supports a large change's direction, and not its size. The other quantities are unchecked. Measured with Dy alone, in other stacks: about −0.25 V from a 1 nm cap, of which an unknown share reached the interface (Van Elshocht et al., Journal of Vacuum Science and Technology B 27, 209, 2009). Measured with Ti alone, in other stacks: about +0.25 V for 1 nm of its oxide (Maeng et al., Applied Physics Letters 96, 082905, 2010).", "limits": "There is no silicon channel, gate metal or fixed charge, and the layer was put at the interface by hand. The potentials have no explicit long-range electrostatics. PET-MAD's energies favour large dipoles more than r²SCAN's do, so it probably exaggerates differences between layers. The slab's free faces can set its gap. The melt's height is fixed by an assumed volume for each oxide, which the added thickness mostly repeats.", "note": "This is one small glass. Its step scatters from glass to glass by 0.6 to 1.2 V, depending on the layer, so only the mean of many is a prediction. A state's shares are as our DFT code divides it among the atoms, and another division would give other shares.", "caution": "Some of these results are doubtful; see the notes after them.", "zero_of_the_shifts": "The blank only adds HfO₂ to HfO₂, which should shift nothing, yet its vacuum step lies 0.26 ± 0.05 V from that of the stack with no layer, for an unknown cause. So the zero of these shifts is unsure by about that much, and those from the blank were mostly more negative than the measured ones. This layer's mean shift is negative from the blank and positive from the stack with no layer, so the calculation doesn't show which way it moves a threshold.", "threshold_shift_of_all_cells_V": {"mean": -0.188, "standard_error": 0.069, "cells": 127, "mean_from_the_stack_with_no_layer": 0.077}, "r2SCAN": {"vacuum_step_hafnia_less_silica_eV": -2.291, "slab_gap_eV": 3.749, "highest_filled_state_shares": {"O": 0.94, "Si": 0.03, "Hf": 0.0, "Dy": 0.02, "Ti": 0.0}, "lowest_empty_state_shares": {"O": 0.24, "Si": 0.01, "Hf": 0.07, "Dy": 0.01, "Ti": 0.68}, "threshold_shift_V": 0.434, "largest_force_left_eV_per_angstrom": 0.075, "dopants": {"Dy": {"effective_coordination_number": 4.96, "oxygen_bond_angstrom": 2.238, "share_of_its_oxygens_on_Si": 0.4, "share_of_its_oxygens_on_Hf": 0.56}, "Ti": {"effective_coordination_number": 3.83, "oxygen_bond_angstrom": 1.82, "share_of_its_oxygens_on_Si": 0.5, "share_of_its_oxygens_on_Hf": 0.25}}, "Si_O_Si_bridges": 41, "oxygens_on_one_Si": 14, "O_O_bonds": 0}, "structure_from_the_learned_potentials": {"cell_angstrom": [10.5, 10.5, 29.0], "elements": "O O Si O Si O O O O O Si Si O O O O O O O Si O O Si O O O O O Si O O O O Si O Si O Si O O Si O O O Si O O O Si O Si Si Si Si Si O O O O O O O O O Si Si Si Si O Si O Si Hf O O O Hf Hf O O O O O O Hf Hf O O O O O O O O O O O O O O O Hf Hf O O Hf Hf O O Hf Hf O O O Hf O O Hf Hf Hf O Hf O O O O O Hf O O Hf Hf O Hf O O O O Hf Hf O O Hf Hf O O Dy Dy O Dy Ti O Dy O O O O O O O O Dy O Ti Dy", "tags": "000100110111100000111011001101010000010101100100101111111100111110000000112212212121222121111221222222112111122221221122112121122211211112121112111111111111111111111", "positions_angstrom": [[3.497, 2.172, 6.174], [4.709, 10.22, 8.501], [0.591, 2.062, 8.536], [7.491, 2.591, 9.273], [2.102, 1.363, 6.184], [1.678, 7.81, 5.076], [0.838, 2.035, 10.119], [2.836, 3.252, 11.303], [9.574, 1.588, 8.192], [8.685, 0.416, 10.365], [6.73, 3.957, 9.669], [8.54, 5.721, 11.627], [5.344, 3.664, 10.458], [1.025, 2.388, 5.519], [9.637, 4.157, 6.267], [4.038, 8.484, 5.728], [7.383, 0.137, 8.143], [5.687, 0.768, 6.334], [4.574, 7.805, 10.847], [4.014, 4.369, 11.061], [9.647, 6.233, 10.498], [10.448, 8.305, 8.809], [4.654, 1.0, 9.481], [7.626, 4.731, 10.746], [1.365, 6.654, 7.457], [8.922, 6.267, 7.888], [8.268, 8.305, 9.925], [2.289, 7.764, 9.727], [2.509, 8.99, 5.834], [9.987, 9.287, 11.966], [2.26, 10.498, 5.309], [3.235, 0.955, 10.195], [4.19, 7.248, 8.105], [8.236, 1.189, 9.011], [9.948, 6.637, 5.541], [6.011, 10.142, 7.475], [7.526, 5.428, 5.847], [3.747, 7.051, 9.662], [5.747, 3.474, 6.249], [4.79, 9.934, 12.477], [4.978, 2.168, 6.788], [7.75, 6.927, 12.3], [9.113, 4.893, 12.952], [4.911, 2.234, 8.432], [9.001, 5.64, 6.396], [4.813, 7.587, 13.534], [5.216, 6.1, 6.209], [1.629, 1.094, 7.733], [8.643, 4.894, 14.528], [0.963, 3.523, 7.896], [4.163, 8.444, 12.304], [9.295, 7.212, 9.222], [6.118, 0.274, 12.06], [2.158, 1.815, 11.037], [6.117, 9.369, 16.489], [3.586, 5.472, 9.929], [4.242, 5.086, 12.442], [1.717, 0.9, 12.301], [6.573, 4.87, 8.302], [2.074, 9.091, 7.387], [7.334, 9.601, 12.111], [5.843, 0.834, 10.565], [9.945, 4.474, 15.432], [1.476, 2.297, 16.712], [8.631, 9.444, 11.057], [6.244, 4.941, 6.695], [4.938, 7.596, 6.737], [1.471, 7.997, 8.382], [6.199, 8.6, 7.009], [1.042, 6.544, 5.858], [1.518, 5.007, 5.574], [0.704, 3.779, 6.294], [9.882, 9.219, 19.682], [4.593, 10.088, 19.954], [6.33, 6.55, 22.109], [9.83, 4.027, 21.919], [8.093, 1.388, 18.58], [8.08, 5.435, 22.401], [8.076, 9.314, 23.855], [7.46, 1.861, 16.68], [6.33, 4.026, 21.917], [8.012, 5.259, 20.286], [2.83, 6.55, 22.11], [9.839, 0.164, 18.284], [4.579, 5.436, 22.401], [1.078, 0.188, 22.387], [8.083, 6.875, 23.921], [2.223, 3.968, 14.928], [9.829, 1.307, 22.101], [4.553, 9.84, 16.585], [8.084, 10.432, 20.225], [7.474, 3.759, 14.812], [4.555, 4.94, 20.359], [4.577, 9.315, 23.858], [4.58, 6.874, 23.924], [1.179, 5.31, 20.284], [6.327, 9.278, 21.905], [4.578, 4.061, 23.87], [9.83, 6.553, 22.099], [4.577, 1.619, 23.915], [9.83, 9.281, 21.903], [6.33, 8.025, 23.491], [3.228, 3.532, 16.704], [5.998, 2.045, 18.932], [2.83, 9.276, 21.904], [6.25, 3.525, 16.492], [9.714, 4.044, 19.74], [1.016, 2.856, 20.0], [4.703, 4.783, 15.676], [1.078, 5.435, 22.4], [9.83, 8.023, 23.486], [1.08, 4.061, 23.872], [1.079, 1.619, 23.918], [2.985, 7.108, 15.949], [2.83, 8.024, 23.492], [2.828, 1.302, 22.099], [2.44, 5.007, 18.001], [4.546, 0.85, 18.103], [9.829, 2.769, 23.499], [6.329, 2.768, 23.497], [8.069, 2.791, 20.022], [0.966, 1.483, 18.566], [8.078, 4.061, 23.873], [0.333, 8.122, 17.58], [2.828, 4.026, 21.916], [5.861, 7.274, 19.051], [4.647, 2.11, 16.445], [4.578, 0.186, 22.385], [1.074, 6.874, 23.921], [6.329, 1.302, 22.103], [6.532, 8.906, 19.779], [2.785, 4.014, 19.828], [8.079, 1.619, 23.919], [2.649, 9.212, 19.812], [3.007, 7.692, 18.594], [7.308, 4.615, 17.803], [0.966, 7.985, 20.121], [1.078, 9.314, 23.857], [1.151, 6.602, 18.601], [8.079, 0.189, 22.386], [2.511, 10.422, 18.124], [6.244, 7.739, 16.429], [6.384, 4.063, 19.691], [2.829, 2.768, 23.495], [8.14, 6.31, 15.17], [1.092, 0.066, 20.244], [2.099, 8.968, 16.355], [4.511, 6.477, 17.498], [8.349, 8.052, 19.229], [8.203, 6.577, 17.563], [0.575, 3.074, 15.245], [6.546, 1.407, 13.074], [6.953, 7.857, 13.972], [1.077, 9.637, 14.549], [6.585, 10.036, 17.98], [7.064, 9.842, 15.253], [10.115, 1.885, 14.409], [2.544, 8.509, 12.496], [4.902, 4.249, 18.032], [9.96, 5.527, 18.325], [9.745, 2.631, 18.221], [7.991, 1.393, 14.603], [3.143, 2.333, 18.68], [1.139, 9.718, 12.805], [3.448, 5.809, 14.209]]}, "structure_after_r2SCAN": {"cell_angstrom": [10.5, 10.5, 29.0], "elements": "O O Si O Si O O O O O Si Si O O O O O O O Si O O Si O O O O O Si O O O O Si O Si O Si O O Si O O O Si O O O Si O Si Si Si Si Si O O O O O O O O O Si Si Si Si O Si O Si Hf O O O Hf Hf O O O O O O Hf Hf O O O O O O O O O O O O O O O Hf Hf O O Hf Hf O O Hf Hf O O O Hf O O Hf Hf Hf O Hf O O O O O Hf O O Hf Hf O Hf O O O O Hf Hf O O Hf Hf O O Dy Dy O Dy Ti O Dy O O O O O O O O Dy O Ti Dy", "tags": "000100110111100000111011001101010000010101100100101111111100111110000000112212212121222121111221222222112111122221221122112121122211211112121112111111111111111111111", "positions_angstrom": [[3.497, 2.172, 6.174], [4.709, 10.22, 8.501], [0.591, 2.062, 8.536], [7.506, 2.595, 9.283], [2.102, 1.363, 6.184], [1.678, 7.81, 5.076], [0.848, 2.064, 10.117], [2.858, 3.266, 11.327], [9.574, 1.588, 8.192], [8.692, 0.421, 10.36], [6.742, 3.96, 9.665], [8.541, 5.776, 11.576], [5.358, 3.659, 10.448], [1.025, 2.388, 5.519], [9.637, 4.157, 6.267], [4.038, 8.484, 5.728], [7.383, 0.137, 8.143], [5.687, 0.768, 6.334], [4.578, 7.868, 10.801], [4.047, 4.377, 11.068], [9.656, 6.276, 10.47], [10.448, 8.305, 8.809], [4.65, 1.004, 9.464], [7.641, 4.742, 10.738], [1.365, 6.654, 7.457], [8.922, 6.267, 7.888], [8.225, 8.319, 9.863], [2.281, 7.757, 9.731], [2.509, 8.99, 5.834], [9.96, 9.234, 11.886], [2.26, 10.498, 5.309], [3.243, 0.97, 10.196], [4.19, 7.248, 8.105], [8.236, 1.189, 9.011], [9.948, 6.637, 5.541], [6.011, 10.142, 7.475], [7.526, 5.428, 5.847], [3.746, 7.061, 9.653], [5.747, 3.474, 6.249], [4.757, 10.006, 12.44], [4.978, 2.168, 6.788], [7.731, 6.979, 12.224], [9.188, 5.019, 12.903], [4.911, 2.234, 8.432], [9.001, 5.64, 6.396], [4.844, 7.65, 13.458], [5.216, 6.1, 6.209], [1.629, 1.094, 7.733], [8.62, 5.04, 14.442], [0.963, 3.523, 7.896], [4.167, 8.506, 12.252], [9.282, 7.232, 9.191], [6.097, 0.326, 12.02], [2.169, 1.839, 11.026], [6.042, 9.561, 16.307], [3.599, 5.488, 9.949], [4.322, 5.107, 12.431], [1.713, 0.895, 12.267], [6.573, 4.87, 8.302], [2.074, 9.091, 7.387], [7.311, 9.646, 12.079], [5.865, 0.832, 10.511], [9.87, 4.568, 15.383], [1.404, 2.474, 16.482], [8.596, 9.438, 11.008], [6.244, 4.941, 6.695], [4.938, 7.596, 6.737], [1.471, 7.997, 8.382], [6.199, 8.6, 7.009], [1.042, 6.544, 5.858], [1.518, 5.007, 5.574], [0.704, 3.779, 6.294], [9.791, 9.446, 19.446], [4.495, 10.342, 19.746], [6.24, 6.792, 21.878], [9.74, 4.269, 21.688], [8.005, 1.62, 18.379], [7.989, 5.677, 22.17], [7.985, 9.556, 23.624], [7.36, 2.072, 16.491], [6.24, 4.268, 21.686], [7.92, 5.509, 20.039], [2.739, 6.792, 21.879], [9.75, 0.39, 18.048], [4.489, 5.678, 22.17], [0.988, 0.429, 22.156], [7.992, 7.117, 23.69], [2.131, 4.18, 14.712], [9.738, 1.549, 21.87], [4.476, 10.029, 16.378], [8.005, 10.68, 20.007], [7.403, 3.948, 14.633], [4.46, 5.187, 20.13], [4.487, 9.557, 23.627], [4.489, 7.116, 23.693], [1.113, 5.553, 20.061], [6.236, 9.52, 21.674], [4.487, 4.303, 23.639], [9.739, 6.795, 21.868], [4.487, 1.861, 23.684], [9.739, 9.523, 21.672], [6.24, 8.267, 23.26], [3.135, 3.751, 16.482], [5.901, 2.281, 18.715], [2.739, 9.518, 21.673], [6.145, 3.733, 16.271], [9.625, 4.266, 19.52], [0.933, 3.098, 19.773], [4.582, 5.004, 15.484], [0.988, 5.677, 22.168], [9.739, 8.265, 23.255], [0.99, 4.303, 23.64], [0.988, 1.861, 23.686], [2.895, 7.297, 15.768], [2.739, 8.266, 23.261], [2.738, 1.544, 21.868], [2.351, 5.225, 17.775], [4.459, 1.073, 17.877], [9.739, 3.011, 23.268], [6.238, 3.01, 23.266], [7.971, 3.034, 19.809], [0.88, 1.71, 18.349], [7.988, 4.303, 23.642], [0.231, 8.34, 17.375], [2.737, 4.268, 21.685], [5.715, 7.536, 18.882], [4.551, 2.324, 16.232], [4.487, 0.428, 22.154], [0.984, 7.116, 23.69], [6.238, 1.544, 21.872], [6.429, 9.15, 19.571], [2.702, 4.245, 19.596], [7.988, 1.861, 23.688], [2.563, 9.442, 19.586], [2.91, 7.93, 18.357], [7.19, 4.837, 17.585], [0.877, 8.221, 19.895], [0.987, 9.556, 23.626], [1.069, 6.826, 18.378], [7.988, 0.431, 22.155], [2.423, 10.646, 17.905], [6.183, 7.93, 16.272], [6.282, 4.29, 19.464], [2.739, 3.01, 23.264], [8.145, 6.47, 15.071], [1.002, 0.303, 20.014], [2.033, 9.155, 16.177], [4.429, 6.682, 17.291], [8.24, 8.302, 19.025], [8.117, 6.78, 17.414], [0.52, 3.231, 15.014], [6.487, 1.509, 12.983], [6.952, 7.98, 13.875], [0.907, 9.695, 14.4], [6.489, 10.267, 17.779], [7.027, 10.016, 15.099], [10.06, 2.051, 14.16], [2.553, 8.477, 12.508], [4.795, 4.457, 17.821], [9.884, 5.744, 18.124], [9.658, 2.849, 18.022], [7.956, 1.552, 14.464], [3.053, 2.552, 18.466], [1.104, 9.707, 12.685], [3.301, 6.007, 14.003]]}, "notes_on_the_results": {"known_limit": "Where our DFT code holds a lanthanide's 4f shell in the core, it uses pslibrary's PAW files with an added f projector. That projector was set by agreement with VASP, so a repeat in VASP isn't wholly independent. "}, "run_times": ["melt and quench of 2 cells with the learned potential PET-MAD, 64 runs (165 atoms): 1,990 to 5,839 s each on 4 vCPUs (AMD EPYC, Intel Xeon).", "r²SCAN relaxation in our DFT code, 128 runs (165 atoms): 114 to 1,464 s each on 16 vCPUs (AMD EPYC, Intel Xeon).", "HSE06 single point in our DFT code, 4 runs (165 atoms): 517 to 882 s each on 16 vCPUs (AMD EPYC)."]}